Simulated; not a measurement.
{"formula": "Sc2S3", "space_group": "Fddd", "property": "point defect", "of": {"defect": "Mg on Sc's site", "site": ["Sc", "16g", 0.125, 0.125, 0.3775]}, "method": {"name": "r²SCAN supercell at one k-point, searched from several starting structures in PBEsol, corrected for its size, and set against HSE06's band edges", "program": "VASP 6.6.1, with our DFT code for the band edges and the permittivity, and pydefect 0.10.1 for the correction", "known_error": "Twenty-four acceptors' levels were 0.26 eV from measured ones on average, and mostly too deep; formation energies were 0.5 eV off for Schottky and Frenkel pairs, nearly all in halides, and a like calculation of neutral oxygen vacancies was 0.8 eV off."}, "notes": ["Only the nearest neighbours are listed, so longer bonds may be left out.", "The remaining notes are on the crystal's structure and ground state.", "The gap in r²SCAN is typically 20 to 30% too narrow, by our tests."], "structure": {"origin_choice": 2, "cell": {"a": 7.414, "b": 10.418, "c": 22.121}, "sites": [["Sc", "16g", 0.125, 0.125, 0.0414], ["Sc", "16g", 0.125, 0.125, 0.3775], ["S", "16e", 0.3654, 0.125, 0.125], ["S", "32h", 0.1166, 0.3702, 0.2056]], "relaxed_in": "r²SCAN", "starting_structure": "a calculated one from the Materials Project"}, "values": {"host_band_gap_eV": 1.99, "stable_charges": [0, -1], "transition_levels": [{"charges": "0/-1", "above_valence_band_eV": 0.02, "below_conduction_band_eV": 1.97, "kind": "shallow acceptor"}], "formation_energy_with_fermi_level_at_valence_band_top_eV": {"+1": 1.76, "0": 1.48, "-1": 1.5}, "formation_energy_with_fermi_level_in_mid_gap_eV": 0.51, "growth_for_these_energies": {"favours_the_defect": "most", "chemical_potentials_from_elements_at_0_K_eV": {"Mg": -3.45, "Sc": -5.49}, "in_equilibrium_with": ["elemental S", "solid MgSc₂S₄ from the Materials Project"]}}, "ground_state": {"method": "r²SCAN", "program": "our DFT code", "energy_above_hull_meV_per_atom": 0, "magnetic_order": "none"}, "notes_on_the_results": {"notes": ["Charges from +1 to −1 were calculated, in a supercell of 60 atoms whose images lie 10.4 Å apart. There, at one mean-value k-point, away from Γ, VASP relaxed eight defect structures with PBEsol, and then, with r²SCAN, the best at each charge that the defect held. A relaxation stops, often at its first step in the second functional, once it is predicted to gain under 4 meV more in the first or 8 meV in the second, and that gain is counted. One that runs out of steps may have up to 50 meV left. The size correction (after Kumagai and Oba) uses a static permittivity of 19 to 20 by axis. Of two sites it is on the one that is lowest at a charge of −1, by 0.10 eV in PBEsol. Its other charges were started only there, and on another site its levels may differ.", "Aligned by the mean electrostatic potential, HSE06's valence-band top lies 0.31 eV below r²SCAN's, and its conduction-band bottom 0.29 eV above r²SCAN's, whose gap is 1.39 eV with the supercell's settings. Unless it is said below, a deep level stays put while those edges move, so its depth changes by that edge's shift.", "The level (0/−1) is shallow: no deeper state of its hole was found by a search that began in PBEsol, and a hydrogen-like model with a calculated band mass of 0.66 free-electron masses binds it by roughly 0.024 eV. No positive state was found to be stable in the gap (though the crossing (+1/−1) lies only 0.13 eV inside the valence band).", "At a charge of −1, it has 6 S at 2.57 to 2.64 Å, where Sc had 6 S at 2.57 to 2.61 Å.", "At a charge of +1 it or the atoms near it can rearrange, but the best such structure that was found misses being stable by 0.28 eV where it comes nearest: it has 6 S at 2.40 to 2.72 Å, where Sc had 6 S at 2.57 to 2.61 Å, and lies 0.5 Å off the site, and 2 S atoms have moved 0.7 Å towards the defect's site.", "With the Fermi level less than 0.49 eV below the conduction-band bottom its energy is below zero, so it would form until it had pushed the Fermi level back."]}, "run_times": {"this_property": ["Our DFT code, r²SCAN single point (20 atoms, 24 k-points): 10 s on 4 vCPUs (AMD EPYC).", "Our DFT code, HSE06 single point (20 atoms, 48 k-points): 1.7 min on 32 vCPUs (AMD EPYC).", "Our DFT code, r²SCAN single point with band energies (20 atoms, 63 k-points, bands at 4 k-points): 13 s on 4 vCPUs (AMD EPYC).", "Our DFT code, r²SCAN DFPT Γ-point phonons, permittivity and Born charges with their ground state (20 atoms, 48 k-points, further k-points of its own for the field's response): 70 s on 16 vCPUs (AMD EPYC).", "pydefect, finite-size charge corrections, 11 runs: 2 to 4 s each on 4 vCPUs (AMD EPYC), summing to 26 s.", "Its runs, timed or not, include those on the perfect crystal, and any on an element, but not those behind its hull of competing phases."]}}